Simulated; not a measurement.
{"formula": "Pt2Zn", "space_group": "I4/mmm", "property": "plasma frequency and Fermi velocity", "method": {"name": "r²SCAN", "program": "The DFT code and BoltzTraP2 26.3.1", "known_error": "In our tests on 28 metals, its plasma frequencies missed the measured ones by 13% in the median and were mostly too high, most of all in the magnets Fe and FeSn, at 1.7 and 2.6 times the measured."}, "notes": ["BoltzTraP2 interpolated the bands from 387 irreducible k-points. The sums over the Fermi surface are at 300 K, without spin–orbit coupling. The plasma frequency is Drude's, unscreened. All electrons are taken to have one mean free path λ, which isn't calculated. Correlations that make electrons heavier are left out."], "caution": "The crystal's structure or ground state is in some doubt; see the notes after the results.", "structure": {"cell": {"a": 2.791, "c": 11.187}, "sites": [["Pt", "4e", 0, 0, 0.3417], ["Zn", "2a", 0, 0, 0]], "relaxed_in": "r²SCAN", "starting_structure": "a calculated one, made by putting other elements into a structure from the Materials Project or the Crystallography Open Database and relaxing it with the learned potential PET-OMat"}, "values": {"plasma_frequency_eV": 7.59, "rms_fermi_velocity_1e5_m_per_s": 9.27, "resistivity_times_mean_free_path_1e-16_ohm_m2": 7.99, "lowest_plasma_frequency_eV": 6.33, "highest_plasma_frequency_eV": 8.14, "resistivity_times_mean_free_path_along_best_axis_1e-16_ohm_m2": 6.84, "resistivity_times_mean_free_path_along_worst_axis_1e-16_ohm_m2": 12.1}, "ground_state": {"method": "r²SCAN", "program": "dft", "energy_above_hull_meV_per_atom": 17, "magnetic_order": "none"}, "notes_on_the_results": {"notes": ["The plasma frequency is 8.14 eV in the ab plane and 6.33 along c, with a root mean square of 7.59. On their own k-mesh, these sums have 0.37 states per eV and atom at the Fermi level.", "The resistivity times λ is 6.84 × 10⁻¹⁶ Ω m² in the ab plane and 12.1 along c, with a harmonic mean of 7.99.", "The remaining notes are on the crystal's structure and ground state.", "Another structure of this formula, one built by analogy with a form of Pd₂Zn, in space group Pnma, lies 12 meV per atom below the crystal."]}, "run_times": {"this_property": ["r²SCAN single point with band energies, 3 runs (3 atoms, 1,125 k-points): from 8 s (bands at 161 k-points) to 12 s (bands at 320 k-points) on 4 vCPUs (Intel Xeon), summing to 29 s.", "BoltzTraP2, band interpolation and Boltzmann transport, 2 runs (3 atoms, 5 bands): 9 s (161 irreducible k-points) and 9 s (387 irreducible k-points) on 4 vCPUs (AMD EPYC).", "Together these used 3.1 vCPU-minutes."]}}